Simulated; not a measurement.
{"formula": "BaRhIn2", "space_group": "Cmcm", "property": "phonon spectrum", "method": {"name": "harmonic phonons by finite displacements in r²SCAN", "program": "The DFT code for the forces and phonopy 4.13 for the interpolation, with our own scripts for the force constants and sums", "known_error": "In our tests on crystals that r²SCAN makes metals without moments, the entropy at 298 K was typically 2% from the measured one and at worst 13% too low (13 crystals), the highest optical frequency at Γ, without any longitudinal shift, typically 4% and at worst 14% (14), and the zone's boundary wasn't tested."}, "notes": ["The force constants are from frozen waves at 14 distinct wavevectors, on a superlattice that is at least 16 Å across.", "The electrons are smeared by 0.15 eV, which weakens any anomaly that comes from the Fermi surface.", "The sums over the modes are given whether or not the crystal survives to each temperature, and leave out anharmonicity, thermal expansion and the electrons' part.", "The k-points can move a metal's low modes far: in our tests a denser mesh raised one by half in one metal, and made a large imaginary one real in another.", "An instability that the Fermi surface causes between the calculated wavevectors could be missed, as could a weak one to a uniform strain.", "The Debye temperature is that of a Debye spectrum with the same mean frequency, and can lie far from the usual one, which rests on the sound waves.", "The dispersion's lines are in the reciprocal axes of the conventional cell, and run from Γ up to the wave that doubles the primitive cell. A point with * is interpolated, which is least sure for the lowest branches, and can make a real mode imaginary.", "Wavevectors q are in the reciprocal axes of the conventional cell. After ≡ comes the shortest equivalent one."], "structure": {"cell": {"a": 4.514, "b": 11.519, "c": 8.041}, "sites": [["Ba", "4c", 0, 0.0491, 0.25], ["Rh", "4c", 0, 0.7852, 0.25], ["In", "8f", 0, 0.3321, 0.0555]], "relaxed_in": "r²SCAN", "starting_structure": "a calculated one from the Materials Project"}, "values": {"has_imaginary_modes": false, "highest_frequency_cm-1": 163, "optical_frequencies_at_gamma_cm-1": [61, 70, 73, 81, 81, 85, 88, 89, 94, 96, 96, 111, 111, 116, 136, 138, 144, 144, 148, 149, 157], "frequencies_at_zone_boundary_cm-1": {"q = (0, 0, 1/2)": [39, 39, 50, 50, 67, 67, 75, 75, 84, 84, 90, 90, 96, 96, 120, 120, 120, 120, 124, 124, 156, 156, 156, 156], "q = (1, 0, 0) ≡ (0, 1, 0)": [42, 48, 50, 54, 58, 61, 66, 75, 76, 90, 91, 94, 98, 105, 107, 109, 112, 134, 139, 144, 149, 149, 149, 158], "q = (1/2, 1/2, 0)": [45, 60, 63, 64, 65, 76, 78, 79, 81, 81, 82, 84, 103, 104, 107, 107, 109, 115, 134, 143, 153, 154, 159, 159], "q = (1, 0, 1/2) ≡ (0, 1, 1/2)": [47, 47, 59, 59, 62, 62, 68, 68, 89, 89, 92, 92, 94, 94, 116, 116, 118, 118, 120, 120, 156, 156, 157, 157], "q = (1/2, 1/2, 1/2)": [56, 56, 63, 63, 69, 69, 74, 74, 83, 83, 88, 88, 99, 99, 112, 112, 115, 115, 141, 141, 144, 144, 163, 163]}, "dispersion_cm-1": {"(ζ, 0, 0)": {"ζ = 0": [0, 0, 0, 61, 70, 73, 81, 81, 85, 88, 89, 94, 96, 97, 111, 111, 116, 136, 138, 144, 144, 148, 149, 157], "ζ = 1/4*": [34, 44, 60, 64, 65, 71, 72, 74, 80, 83, 88, 90, 96, 97, 107, 111, 123, 123, 128, 147, 148, 153, 155, 158], "ζ = 1/2": [41, 62, 62, 65, 66, 74, 78, 80, 80, 80, 87, 89, 95, 104, 105, 110, 113, 115, 134, 143, 153, 153, 158, 159], "ζ = 3/4*": [41, 61, 62, 62, 62, 63, 64, 83, 84, 84, 87, 90, 94, 95, 104, 105, 116, 130, 133, 146, 151, 153, 154, 156], "ζ = 1": [42, 48, 50, 54, 58, 61, 66, 75, 76, 90, 91, 94, 98, 105, 107, 109, 112, 134, 139, 144, 149, 149, 149, 158]}, "(0, ζ, 0)": {"ζ = 0": [0, 0, 0, 61, 70, 73, 81, 81, 85, 88, 89, 94, 96, 97, 111, 111, 116, 136, 138, 144, 144, 148, 149, 157], "ζ = 1/4*": [14, 14, 18, 61, 67, 73, 78, 79, 85, 89, 90, 96, 99, 100, 108, 111, 116, 136, 139, 143, 145, 149, 149, 157], "ζ = 1/2": [26, 27, 36, 60, 60, 73, 73, 73, 82, 88, 92, 97, 100, 103, 109, 111, 112, 136, 140, 140, 146, 149, 149, 158], "ζ = 3/4*": [38, 38, 53, 53, 56, 65, 68, 74, 79, 89, 93, 95, 97, 106, 107, 110, 112, 135, 139, 143, 148, 149, 149, 158], "ζ = 1": [42, 48, 50, 54, 58, 61, 66, 75, 76, 90, 91, 94, 98, 105, 107, 109, 112, 134, 139, 144, 149, 149, 149, 158]}, "(0, 0, ζ)": {"ζ = 0": [0, 0, 0, 61, 70, 73, 81, 81, 85, 88, 89, 94, 96, 97, 111, 111, 116, 136, 138, 144, 144, 148, 149, 157], "ζ = 1/8*": [10, 14, 18, 62, 64, 78, 81, 81, 83, 86, 89, 93, 96, 101, 109, 112, 117, 134, 134, 140, 148, 150, 151, 157], "ζ = 1/4*": [20, 27, 35, 57, 63, 76, 80, 82, 84, 86, 88, 88, 94, 106, 108, 115, 118, 128, 130, 134, 152, 152, 154, 157], "ζ = 3/8*": [30, 39, 46, 54, 59, 73, 78, 79, 83, 85, 88, 91, 92, 102, 114, 118, 120, 125, 126, 128, 154, 155, 156, 156], "ζ = 1/2": [39, 39, 50, 50, 67, 67, 75, 75, 84, 84, 90, 90, 96, 96, 120, 120, 120, 120, 124, 124, 156, 156, 156, 156]}}, "density_of_states": {"bin_width_cm-1": 10, "percent_of_modes": [0, 0, 1, 2, 4, 6, 10, 10, 13, 9, 8, 9, 5, 4, 4, 12, 2]}, "mean_frequency_cm-1": 99, "mean_frequency_by_element_cm-1": {"Ba": 81, "Rh": 107, "In": 104}, "debye_temperature_of_the_mean_frequency_K": 190, "widest_gap_cm-1": 0, "zero_point_energy_meV_per_atom": 18.4, "vibrational_free_energy_meV_per_atom": {"50 K": 17, "100 K": 10, "200 K": -20, "298 K": -62, "600 K": -234, "1000 K": -523}, "vibrational_entropy_J_per_K_mol_atoms": {"50 K": 8.0, "100 K": 20.2, "200 K": 35.8, "298 K": 45.5, "600 K": 62.7, "1000 K": 75.4}, "isochoric_heat_capacity_J_per_K_mol_atoms": {"50 K": 13.6, "100 K": 20.9, "200 K": 23.8, "298 K": 24.4, "600 K": 24.8, "1000 K": 24.9}, "isochoric_specific_heat_at_298_K_J_per_g_K": 0.208, "mean_on_site_force_constant_N_per_m": {"Ba": 58, "Rh": 77, "In": 82}, "rms_displacement_along_one_axis_at_298_K_Å": {"Ba": 0.112, "Rh": 0.105, "In": 0.105}, "rms_displacement_along_one_axis_at_0_K_Å": {"Ba": 0.042, "Rh": 0.042, "In": 0.041}, "rms_displacement_by_axis_at_298_K_Å": {"Ba": {"a": 0.119, "b": 0.106, "c": 0.11}, "Rh": {"a": 0.101, "b": 0.115, "c": 0.098}, "In": {"a": 0.096, "b": 0.119, "c": 0.098}}}, "ground_state": {"method": "r²SCAN", "program": "dft", "energy_above_hull_meV_per_atom": 0, "magnetic_order": "none"}, "notes_on_the_results": {"notes": ["The zone's boundary is listed only where a wave doubles the cell. The softest mode there has 52% of its kinetic energy on In, 29% on Ba and 19% on Rh, and moves the atoms mostly along b.", "The spectrum has no gap wider than 6 cm⁻¹."]}, "run_times": {"this_property": ["r²SCAN single point, 75 runs: from 20 s (8 atoms, 512 k-points) to 3.4 min (32 atoms, 128 k-points) on 16 vCPUs, summing to 1.8 h.", "phonopy, phonon spectrum and thermal properties from given force constants (8 atoms): 2 s on 4 vCPUs (AMD EPYC).", "phonopy, phonon density of states from given force constants (8 atoms): 2 s on 4 vCPUs (AMD EPYC).", "phonopy, phonon dispersion from given force constants (8 atoms): 2 s on 4 vCPUs (AMD EPYC).", "Together these used 29 vCPU-hours."]}}